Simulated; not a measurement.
{"formula": "RbLaCl4", "space_group": "Pnma", "property": "Bader charges", "method": {"name": "r²SCAN+rVV10, with Bader's analysis of the density", "program": "our DFT code", "known_error": "In our tests on over 100 crystals, our DFT code's and VASP's mean charges of an element differed by 0.01 e in the median, and by about 0.3 e at most, in perchlorates, where our DFT code's match a calculation with all the electrons."}, "notes": ["A Bader charge is not an oxidation state: in a salt it's usually smaller, and in an alloy it also counts how the atoms share the space.", "Our own script averages the atoms' charges, and gives any maximum of the density on a bond between two like atoms of a non-metal or metalloid to those atoms.", "The remaining notes are on the crystal's structure and ground state.", "The gap of a halide in r²SCAN+rVV10 is typically 25 to 35% too narrow, by our tests."], "values": {"mean_charges_e": {"Rb": 0.86, "La": 2.14, "Cl": -0.75}, "mean_basin_volumes_Å3": {"Rb": 26.7, "La": 19.8, "Cl": 29.3}}, "structure": {"cell": {"a": 7.739, "b": 4.404, "c": 19.226}, "sites": [["Rb", "4c", 0.2241, 0.25, 0.2024], ["La", "4c", 0.2501, 0.25, 0.9401], ["Cl", "4c", 0.008, 0.25, 0.0619], ["Cl", "4c", 0.0881, 0.25, 0.8045], ["Cl", "4c", 0.1006, 0.25, 0.3637], ["Cl", "4c", 0.1422, 0.25, 0.54]], "relaxed_in": "r²SCAN+rVV10", "starting_structure": "a calculated one from the Alexandria database"}, "ground_state": {"method": "r²SCAN+rVV10", "program": "our DFT code", "energy_above_hull_meV_per_atom": 0, "magnetic_order": "none"}, "run_times": {"this_property": ["Our DFT code, r²SCAN+rVV10 single point with Bader charges (24 atoms, 56 k-points): 30 s on 16 vCPUs (Intel Xeon)."]}}